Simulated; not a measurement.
{"formula": "Sc2W3Si4", "space_group": "P2_1/c", "property": "electric field gradients and quadrupole couplings", "method": {"name": "r²SCAN", "program": "dft", "known_error": "In our tests on 74 crystals, 83 quadrupole couplings of various elements lay typically 10% from the measured ones, and within 25% four times in five, though small ones can be far off."}, "notes": ["The gradients are for atoms at rest. Vzz is the tensor's principal value of largest size. A coupling is the size of eQVzz/h, for the isotope's tabulated quadrupole moment Q (Stone, IAEA, INDC(NDS)-0833, 2021). A site's number counts its element's sites in the structure's order.", "Spin–orbit coupling is left out, which can move the gradients at and beside W. In our tests it moved some heavy elements' by next to nothing, and Bi's in Bi₂Se₃ by over half.", "We haven't compared a gradient at W1 and W2 with measurement, so the known error doesn't cover it."], "caution": "Some of these results are doubtful; see the notes after them.", "structure": {"cell": {"a": 6.671, "b": 6.749, "c": 6.551, "beta": 108.74}, "sites": [["Sc", "4e", 0.3094, 0.1705, 0.439], ["W", "2a", 0, 0, 0], ["W", "4e", 0.2525, 0.6636, 0.2532], ["Si", "4e", 0.0027, 0.1312, 0.6284], ["Si", "4e", 0.4152, 0.5396, 0.6404]], "relaxed_in": "r²SCAN", "starting_structure": "a calculated one from the Alexandria database"}, "values": {"sites": {"Sc": {"Vzz_1e21_V_per_m2": -0.92, "asymmetry": 0.65, "Vzz_axis": "at 42° to its shortest bond (to Si)", "isotope": "45Sc", "quadrupole_coupling_size_MHz": 4.91, "highest_NQR_line_MHz": 1.0}, "W1": {"Vzz_1e21_V_per_m2": 10.7, "asymmetry": 0.41}, "W2": {"Vzz_1e21_V_per_m2": 12.9, "asymmetry": 0.57}, "Si1": {"Vzz_1e21_V_per_m2": 2.15, "asymmetry": 0.89}, "Si2": {"Vzz_1e21_V_per_m2": -3.04, "asymmetry": 0.49}}}, "ground_state": {"method": "r²SCAN", "program": "dft", "energy_above_hull_meV_per_atom": 12, "magnetic_order": "none"}, "notes_on_the_results": {"notes": ["At W1, W2, Si1 and Si2, a coarser mesh of k-points may change the gradient by up to a quarter, or by 0.04 × 10²¹ V/m² where it is small.", "Where the asymmetry is near 1, Vzz's sign and axis say little.", "The remaining notes are on the crystal's structure and ground state.", "The crystal lies 12 meV per atom above another structure of this formula, one from the Materials Project in space group Pnma."]}, "run_times": {"this_property": ["r²SCAN single point with electric field gradients, 2 runs (18 atoms): 15 s (336 k-points) and 27 s (650 k-points) on 16 vCPUs (AMD EPYC)."]}}